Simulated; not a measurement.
{"material": "Ti₃SiC₂ on CdSe(0001)", "family": "semiconductors under one contact", "design": {"semiconductor": "CdSe", "face": "(0001)", "contact": "Ti3SiC2"}, "name": "Ti₃SiC₂ on CdSe(0001)", "semiconductor": "CdSe", "semiconductor_face": "(0001)", "contact": "Ti3SiC2", "contact_structure": "MAX phase", "contact_space_group": "P6_3/mmc", "spin": "none, so any magnetic order is left out", "terminating_element": null, "segregated_element": null, "method": "Periodic cells of alternating semiconductor and contact, each with two interfaces and its own orientation of the contact, which takes the strain. The learned potential PET-MAD chose each cell's endings and arrangement. Our DFT code then relaxed all but the semiconductor's middle in r²SCAN (PAW, 480 eV). A barrier joins r²SCAN's Fermi level to the bulk's HSE06 band edges through the electrostatic potential in that middle, with spin–orbit coupling in the valence edge. It is the named face's, and the interface energy is the mean of that face's and the opposite one's. The interface energy is against the bulk semiconductor and the strained contact, whose strain energy is the learned potential's, at the chemical potentials given, which are in the middle of any range that is left free, and against the pure element for any added atoms. That with no reservoir has each cell at the potentials that favour it least, of those that the two crystals allow. A relaxation has settled once its forces are under 0.12 eV/Å and the next step promises under 0.03 eV, or once they are under 0.35 eV/Å and two steps have gained under 0.03 eV.", "check_against_measurements": {"summary": "The calculated electron barriers were compared with 84 published values, for cleanly laid metals and a few silicides on 16 semiconductors, and their difference between two semiconductors under one contact was 0.42 eV off (root mean square), or 0.38 eV without two partly finished cases. Diamond, SiC, GaN and ZnO were then set aside, as their barriers had been 0.6 to 1.2 eV off in separate checks of changing the contact, and on the other eleven it was 0.30 eV off, against 0.58 eV for predicting none, with barriers that were 0.16 eV too low on average, and nearly 0.4 eV on ZnS, ZnTe and CdTe. The difference between two contacts on one III–V crystal was worse than predicting none, and so was that between two nitrides or other such compounds on Si or Ge. On Ge, counting a later comparison, six of the seven contacts that were calculated under 0.35 eV measure 0.49 to 0.60. The ordered alloys, InAs, GaSb, AlSb, AlP, BP, BAs, BeTe, CdSe, the polar faces of CdS, compound contacts on any of these but Si and Ge, hole barriers, interface energies and the effect of changing the face are unchecked.", "properties": {"electron barrier": {"bar": "missed, with an error in a change of 0.42 eV, against a bar of 0.40 and 1.50 for predicting no change, once two partly finished cases are counted", "least_change_taken_as_resolved": "0.45 eV"}}, "failed": {"a barrier's change between two contacts on one III–V crystal": "an error in a change of 0.22 eV, against a bar of 0.40 and 0.17 for predicting no change", "a barrier's change between two nitrides or other such compounds on Si or Ge": "an error in a change of 0.36 eV, against a bar of 0.40 and 0.26 for predicting no change"}}, "notes": ["on this polar face the barrier is rough, as the potential's slope in the semiconductor's middle is followed in a straight line to the face", "every interface is clean and at 0 K; the search lets the outer 3 to 4 Å of each crystal mix, which for a reactive metal can take up most or all of the contact, as that may be only 11 Å thick", "the search is short and can miss the lowest arrangement, and the barriers have no image lowering or band bending", "the k-mesh is shifted to leave out the zone's centre, so states at a band's very edge aren't sampled; a negative barrier means that the Fermi level lies in the band, and its size is rough", "VASP supplied the band edges' small steps from the k-mesh to the true extrema, and the spin–orbit shift", "the search could add or remove outer atoms, so the element that meets the contact needn't be the one that usually ends this face"], "caution": "Some of these results are doubtful; see the notes after them.", "electron_barrier_eV": -0.29, "hole_barrier_eV": 1.7, "hse06_band_gap_eV": 1.41, "interface_energy_J_per_m2": -1.13, "interface_energy_with_no_reservoir_J_per_m2": 0.91, "values_are": "means over the cells", "cells_without_a_result": 0, "barrier_standard_error_eV": 0.1, "barrier_standard_error_is": "from the 0.14 eV by which such a contact's cells usually scatter", "chemical_potentials_against_the_elements_eV": {"Cd": -0.76, "Se": -0.76, "Ti": -0.65, "Si": -1.95, "C": -0.97}, "cells": [{"contact_face": "(0001)", "contact_strains_percent": [4.0, 4.0], "area_angstrom2": 114.5, "formula": "C52Cd52Se58Si13Ti78", "electron_barrier_eV": -0.33, "hole_barrier_eV": 1.74, "interface_energy_J_per_m2": -1.23, "rough_electron_barrier_at_the_opposite_face_eV": -0.27, "depth_of_the_deepest_atom_whose_bonding_differs_from_the_bulks_angstrom": 4.5, "k_mesh": [4, 4, 1], "largest_force_eV_per_angstrom": 0.069, "relaxation_settled": true, "thickest_mixed_layer_angstrom": 0.0, "contact_atoms": 143, "contact_atoms_over_3.6_angstrom_from_the_semiconductors": 91, "structure_from_the_learned_potential": {"lattice_angstrom": [[-2.173, 11.292, 0.0], [-8.692, -7.528, 0.0], [-0.559, 4.223, 41.532]], "species": ["Ti", "Ti", "Ti", "Ti", "Ti", "Ti", "Ti", "Ti", "Ti", "Ti", "Ti", "Ti", "Ti", "C", "C", "C", "C", "C", "C", "C", "C", "C", "C", "C", "C", "C", "Ti", "Ti", "Ti", "Ti", "Ti", "Ti", "Ti", "Ti", "Ti", "Ti", "Ti", "Ti", "Ti", "Se", "Se", "Se", "Se", "Se", "Se", "Se", "Se", "Cd", "Cd", "Cd", "Cd", "Cd", "Cd", "Se", "Se", "Se", "Se", "Se", "Se", "Se", "Cd", "Cd", "Cd", "Cd", "Cd", "Cd", "Cd", "Se", "Se", "Se", "Se", "Se", "Se", "Se", "Cd", "Cd", "Cd", "Cd", "Cd", "Cd", "Cd", "Se", "Se", "Se", "Se", "Se", "Se", "Se", "Cd", "Cd", "Cd", "Cd", "Cd", "Cd", "Cd", "Se", "Se", "Se", "Se", "Se", "Se", "Se", "Cd", "Cd", "Cd", "Cd", "Cd", "Cd", "Cd", "Se", "Se", "Se", "Se", "Se", "Se", "Se", "Cd", "Cd", "Cd", "Cd", "Cd", "Cd", "Cd", "Se", "Se", "Se", "Se", "Se", "Se", "Se", "Cd", "Cd", "Cd", "Cd", "Cd", "Cd", "Cd", "Cd", "Cd", "Cd", "Cd", "Se", "Se", "Se", "Se", "Se", "Se", "Se", "Se", "Ti", "Ti", "Ti", "Ti", "Ti", "Ti", "Ti", "Ti", "Ti", "Ti", "Ti", "Ti", "Ti", "C", "C", "C", "C", "C", "C", "C", "C", "C", "C", "C", "C", "C", "Ti", "Ti", "Ti", "Ti", "Ti", "Ti", "Ti", "Ti", "Ti", "Ti", "Ti", "Ti", "Ti", "C", "C", "C", "C", "C", "C", "C", "C", "C", "C", "C", "C", "C", "Ti", "Ti", "Ti", "Ti", "Ti", "Ti", "Ti", "Ti", "Ti", "Ti", "Ti", "Ti", "Ti", "Si", "Si", "Si", "Si", "Si", "Si", "Si", "Si", "Si", "Si", "Si", "Si", "Si", "Ti", "Ti", "Ti", "Ti", "Ti", "Ti", "Ti", "Ti", "Ti", "Ti", "Ti", "Ti", "Ti", "C", "C", "C", "C", "C", "C", "C", "C", "C", "C", "C", "C", "C"], "cartesian_positions_angstrom": [[-9.127, -2.894, -16.756], [-6.293, -1.438, -16.755], [-6.119, 1.747, -16.743], [-0.604, 1.44, -16.732], [-3.622, -3.197, -16.724], [-3.125, 6.37, -16.725], [-8.805, 3.475, -16.723], [-6.458, -4.621, -16.727], [-8.96, 0.309, -16.722], [-3.28, 3.191, -16.728], [-3.448, 0.004, -16.719], [-2.938, 9.568, -16.71], [-5.952, 4.934, -16.711], [-7.296, -2.988, -15.48], [-9.96, -1.25, -15.478], [-4.462, -1.544, -15.465], [-7.118, 0.216, -15.468], [-1.443, 3.087, -15.467], [-4.273, 1.647, -15.466], [-7.461, -6.163, -15.453], [-1.617, -0.101, -15.436], [-9.789, 1.938, -15.431], [-6.798, 6.561, -15.446], [-6.946, 3.392, -15.446], [-4.115, 4.827, -15.448], [-3.958, 7.996, -15.43], [-8.096, -1.382, -14.432], [-5.091, 3.246, -14.422], [-5.322, 0.114, -14.416], [-2.249, 4.785, -14.422], [-7.834, 5.02, -14.414], [-2.409, 1.533, -14.413], [-5.442, -3.057, -14.409], [-2.634, -1.689, -14.382], [-2.122, 7.899, -14.385], [-8.351, -4.518, -14.402], [-7.926, 1.889, -14.379], [-10.626, 3.594, -14.33], [-4.96, 6.458, -14.344], [-2.97, 9.55, -12.642], [-9.089, -2.856, -12.579], [-6.299, -1.404, -12.576], [-0.688, 1.498, -12.545], [-3.115, 6.289, -12.548], [-8.75, 3.539, -12.536], [-3.719, -3.241, -12.536], [-6.014, 1.784, -12.536], [-8.738, 0.192, -12.1], [-6.55, -4.465, -12.044], [-3.597, -0.078, -12.041], [-3.023, 3.294, -12.022], [-6.046, 4.752, -12.017], [-2.389, 8.866, -10.211], [-8.796, 0.084, -9.432], [-6.421, 3.912, -9.457], [-6.597, -3.821, -9.446], [-4.352, 0.042, -9.46], [-2.279, 3.688, -9.455], [-10.883, 3.76, -9.148], [-4.397, 7.561, -9.163], [-8.78, -4.962, -8.421], [-2.306, 6.115, -8.384], [-6.449, -1.317, -8.47], [-8.565, 2.692, -8.404], [-2.322, -1.158, -8.311], [-4.392, 2.518, -8.397], [-6.654, 6.293, -8.369], [-8.692, -5.018, -5.757], [-2.173, 6.273, -5.757], [-6.519, -1.255, -5.757], [-8.692, 2.509, -5.757], [-2.173, -1.255, -5.757], [-4.346, 2.509, -5.757], [-6.519, 6.273, -5.757], [-6.519, -3.764, -4.877], [-8.692, 0.0, -4.877], [-4.346, 0.0, -4.877], [-6.519, 3.764, -4.877], [0.0, 0.0, -4.877], [-2.173, 3.764, -4.877], [-4.346, 7.528, -4.877], [-6.519, -3.764, -2.212], [-8.692, 0.0, -2.212], [-4.346, 0.0, -2.212], [-6.519, 3.764, -2.212], [0.0, 0.0, -2.212], [-2.173, 3.764, -2.212], [-4.346, 7.528, -2.212], [-8.692, -5.018, -1.332], [-2.173, 6.273, -1.332], [-6.519, -1.255, -1.332], [-8.692, 2.509, -1.332], [-2.173, -1.255, -1.332], [-4.346, 2.509, -1.332], [-6.519, 6.273, -1.332], [-8.692, -5.018, 1.332], [-2.173, 6.273, 1.332], [-6.519, -1.255, 1.332], [-8.692, 2.509, 1.332], [-2.173, -1.255, 1.332], [-4.346, 2.509, 1.332], [-6.519, 6.273, 1.332], [-6.519, -3.764, 2.212], [-8.692, 0.0, 2.212], [-4.346, 0.0, 2.212], [-6.519, 3.764, 2.212], [0.0, 0.0, 2.212], [-2.173, 3.764, 2.212], [-4.346, 7.528, 2.212], [-6.519, -3.764, 4.877], [-8.692, 0.0, 4.877], [-4.346, 0.0, 4.877], [-6.519, 3.764, 4.877], [0.0, 0.0, 4.877], [-2.173, 3.764, 4.877], [-4.346, 7.528, 4.877], [-8.692, -5.018, 5.757], [-2.173, 6.273, 5.757], [-6.519, -1.255, 5.757], [-8.692, 2.509, 5.757], [-2.173, -1.255, 5.757], [-4.346, 2.509, 5.757], [-6.519, 6.273, 5.757], [-8.75, -5.018, 8.432], [-2.202, 6.251, 8.395], [-6.454, -1.199, 8.504], [-8.833, 2.509, 8.403], [-2.19, -1.257, 8.442], [-4.344, 2.517, 8.426], [-6.559, 6.189, 8.907], [-6.66, -3.703, 9.29], [-6.592, 3.48, 9.283], [-2.239, 11.33, 9.414], [-4.278, 7.574, 9.341], [-8.753, -0.033, 9.319], [-2.24, 3.844, 9.449], [-4.238, 0.051, 9.453], [-7.083, -0.42, 11.621], [-6.692, 6.002, 11.629], [-1.365, 2.469, 11.653], [-9.635, 1.315, 11.641], [-4.412, -2.121, 11.996], [-9.515, 4.545, 12.001], [-1.402, -0.692, 12.022], [-4.13, 1.144, 12.031], [-3.879, 7.301, 12.041], [-6.773, 2.894, 12.03], [-7.215, -3.574, 12.041], [-9.92, -1.914, 12.078], [-3.34, -0.591, 13.787], [-5.671, 7.534, 13.862], [-5.984, 1.193, 13.861], [-2.873, 8.969, 13.861], [-6.148, -2.067, 13.865], [-6.398, -5.203, 13.875], [-8.651, 2.924, 13.874], [-0.445, 0.802, 13.887], [-9.018, -3.452, 13.892], [-2.963, 5.821, 13.905], [-8.871, -0.335, 13.936], [-3.154, 2.532, 13.948], [-5.902, 4.332, 13.957], [-4.674, 9.058, 14.91], [-5.172, -0.487, 14.908], [-7.845, 1.248, 14.922], [-4.848, 5.875, 14.932], [-2.324, 0.943, 14.928], [-5.002, 2.693, 14.939], [-5.347, -3.675, 14.932], [-2.001, 7.322, 14.945], [-10.51, 2.966, 14.933], [-8.018, -1.944, 14.944], [-2.174, 4.128, 14.94], [-8.178, -5.13, 14.94], [-7.688, 4.435, 14.952], [-7.011, -0.386, 16.194], [-4.005, 4.242, 16.194], [-9.682, 1.343, 16.198], [-4.336, -2.124, 16.195], [-1.507, -0.691, 16.194], [-4.176, 1.03, 16.201], [-6.684, 5.986, 16.212], [-1.318, 2.497, 16.204], [-3.848, 7.415, 16.212], [-7.182, -3.583, 16.214], [-6.856, 2.771, 16.224], [-9.86, -1.856, 16.226], [-9.513, 4.524, 16.221], [-3.003, 5.775, 17.474], [-3.167, 2.59, 17.454], [-3.337, -0.597, 17.46], [-5.674, 7.521, 17.468], [-5.85, 4.334, 17.471], [-6.014, 1.139, 17.473], [-6.174, -2.033, 17.457], [-6.35, -5.224, 17.483], [-8.679, 2.878, 17.484], [-8.853, -0.296, 17.471], [-9.022, -3.492, 17.473], [-0.492, 0.858, 17.461], [-2.843, 8.959, 17.463], [-2.003, 7.324, 18.536], [-2.172, 4.128, 18.536], [-2.334, 0.953, 18.51], [-4.676, 9.067, 18.54], [-4.839, 5.87, 18.537], [-5.003, 2.69, 18.513], [-5.172, -0.494, 18.534], [-5.344, -3.674, 18.527], [-7.682, 4.432, 18.554], [-7.85, 1.235, 18.562], [-8.019, -1.938, 18.519], [-8.188, -5.123, 18.551], [-10.532, 2.977, 18.516], [-3.856, 7.428, 20.503], [-4.018, 4.176, 20.505], [-4.14, 1.093, 20.505], [-4.39, -2.172, 20.504], [-6.641, 5.998, 20.506], [-6.801, 2.801, 20.504], [-6.984, -0.493, 20.505], [-7.166, -3.505, 20.506], [-9.594, 4.487, 20.505], [-9.744, 1.35, 20.504], [-9.853, -1.865, 20.506], [-1.375, 2.44, 20.507], [-1.46, -0.643, 20.505], [-2.007, 7.312, 22.467], [-2.172, 4.122, 22.475], [-2.335, 0.95, 22.501], [-4.679, 9.06, 22.466], [-4.836, 5.866, 22.471], [-5.002, 2.682, 22.491], [-5.173, -0.502, 22.472], [-5.346, -3.679, 22.485], [-7.689, 4.429, 22.452], [-7.849, 1.231, 22.441], [-8.021, -1.948, 22.491], [-8.191, -5.127, 22.464], [-10.532, 2.98, 22.491], [-3.001, 5.764, 23.541], [-3.167, 2.584, 23.564], [-3.341, -0.601, 23.548], [-5.674, 7.512, 23.539], [-5.849, 4.328, 23.535], [-6.017, 1.134, 23.533], [-6.179, -2.043, 23.555], [-6.352, -5.228, 23.534], [-8.682, 2.877, 23.524], [-8.857, -0.306, 23.532], [-9.025, -3.501, 23.548], [-0.496, 0.859, 23.558], [-2.843, 8.954, 23.538]]}, "structure_relaxed_in_r2scan": {"lattice_angstrom": [[-2.173, 11.292, 0.0], [-8.692, -7.528, 0.0], [-0.55, 4.219, 41.663]], "species": ["Ti", "Ti", "Ti", "Ti", "Ti", "Ti", "Ti", "Ti", "Ti", "Ti", "Ti", "Ti", "Ti", "C", "C", "C", "C", "C", "C", "C", "C", "C", "C", "C", "C", "C", "Ti", "Ti", "Ti", "Ti", "Ti", "Ti", "Ti", "Ti", "Ti", "Ti", "Ti", "Ti", "Ti", "Se", "Se", "Se", "Se", "Se", "Se", "Se", "Se", "Cd", "Cd", "Cd", "Cd", "Cd", "Cd", "Se", "Se", "Se", "Se", "Se", "Se", "Se", "Cd", "Cd", "Cd", "Cd", "Cd", "Cd", "Cd", "Se", "Se", "Se", "Se", "Se", "Se", "Se", "Cd", "Cd", "Cd", "Cd", "Cd", "Cd", "Cd", "Se", "Se", "Se", "Se", "Se", "Se", "Se", "Cd", "Cd", "Cd", "Cd", "Cd", "Cd", "Cd", "Se", "Se", "Se", "Se", "Se", "Se", "Se", "Cd", "Cd", "Cd", "Cd", "Cd", "Cd", "Cd", "Se", "Se", "Se", "Se", "Se", "Se", "Se", "Cd", "Cd", "Cd", "Cd", "Cd", "Cd", "Cd", "Se", "Se", "Se", "Se", "Se", "Se", "Se", "Cd", "Cd", "Cd", "Cd", "Cd", "Cd", "Cd", "Cd", "Cd", "Cd", "Cd", "Se", "Se", "Se", "Se", "Se", "Se", "Se", "Se", "Ti", "Ti", "Ti", "Ti", "Ti", "Ti", "Ti", "Ti", "Ti", "Ti", "Ti", "Ti", "Ti", "C", "C", "C", "C", "C", "C", "C", "C", "C", "C", "C", "C", "C", "Ti", "Ti", "Ti", "Ti", "Ti", "Ti", "Ti", "Ti", "Ti", "Ti", "Ti", "Ti", "Ti", "C", "C", "C", "C", "C", "C", "C", "C", "C", "C", "C", "C", "C", "Ti", "Ti", "Ti", "Ti", "Ti", "Ti", "Ti", "Ti", "Ti", "Ti", "Ti", "Ti", "Ti", "Si", "Si", "Si", "Si", "Si", "Si", "Si", "Si", "Si", "Si", "Si", "Si", "Si", "Ti", "Ti", "Ti", "Ti", "Ti", "Ti", "Ti", "Ti", "Ti", "Ti", "Ti", "Ti", "Ti", "C", "C", "C", "C", "C", "C", "C", "C", "C", "C", "C", "C", "C"], "cartesian_positions_angstrom": [[-9.132, -2.882, -16.797], [-6.29, -1.43, -16.792], [-6.128, 1.753, -16.793], [-0.596, 1.456, -16.786], [-3.613, -3.177, -16.783], [-3.119, 6.391, -16.781], [-8.807, 3.487, -16.778], [-6.465, -4.61, -16.772], [-8.963, 0.317, -16.763], [-3.27, 3.204, -16.78], [-3.443, 0.007, -16.772], [-2.939, 9.574, -16.764], [-5.955, 4.946, -16.761], [-7.303, -2.97, -15.516], [-9.967, -1.239, -15.509], [-4.46, -1.535, -15.507], [-7.114, 0.221, -15.509], [-1.444, 3.092, -15.511], [-4.282, 1.667, -15.502], [-7.452, -6.151, -15.5], [-1.618, -0.081, -15.493], [-9.79, 1.948, -15.487], [-6.8, 6.573, -15.493], [-6.949, 3.406, -15.488], [-4.115, 4.838, -15.495], [-3.954, 8.014, -15.486], [-8.093, -1.38, -14.466], [-5.088, 3.255, -14.469], [-5.33, 0.131, -14.461], [-2.265, 4.814, -14.456], [-7.841, 5.035, -14.456], [-2.406, 1.544, -14.463], [-5.423, -3.049, -14.452], [-2.629, -1.672, -14.438], [-2.128, 7.923, -14.431], [-8.363, -4.507, -14.443], [-7.936, 1.906, -14.429], [-10.629, 3.608, -14.4], [-4.96, 6.477, -14.406], [-2.974, 9.577, -12.695], [-9.091, -2.84, -12.624], [-6.292, -1.395, -12.623], [-0.701, 1.506, -12.605], [-3.132, 6.284, -12.604], [-8.746, 3.556, -12.594], [-3.724, -3.245, -12.6], [-5.99, 1.799, -12.586], [-8.706, 0.212, -12.125], [-6.575, -4.449, -12.082], [-3.61, -0.079, -12.081], [-3.009, 3.298, -12.062], [-6.056, 4.752, -12.053], [-2.414, 8.772, -10.334], [-8.789, 0.062, -9.393], [-6.449, 3.877, -9.442], [-6.605, -3.831, -9.426], [-4.352, 0.025, -9.442], [-2.266, 3.674, -9.44], [-10.877, 3.717, -9.215], [-4.384, 7.551, -9.098], [-8.779, -5.018, -8.439], [-2.276, 6.1, -8.393], [-6.463, -1.324, -8.498], [-8.592, 2.655, -8.416], [-2.286, -1.148, -8.33], [-4.398, 2.51, -8.408], [-6.658, 6.269, -8.386], [-8.692, -5.018, -5.757], [-2.173, 6.273, -5.757], [-6.519, -1.255, -5.757], [-8.692, 2.509, -5.757], [-2.173, -1.255, -5.757], [-4.346, 2.509, -5.757], [-6.519, 6.273, -5.757], [-6.519, -3.764, -4.877], [-8.692, 0.0, -4.877], [-4.346, 0.0, -4.877], [-6.519, 3.764, -4.877], [0.0, 0.0, -4.877], [-2.173, 3.764, -4.877], [-4.346, 7.528, -4.877], [-6.519, -3.764, -2.212], [-8.692, 0.0, -2.212], [-4.346, 0.0, -2.212], [-6.519, 3.764, -2.212], [0.0, 0.0, -2.212], [-2.173, 3.764, -2.212], [-4.346, 7.528, -2.212], [-8.692, -5.018, -1.332], [-2.173, 6.273, -1.332], [-6.519, -1.255, -1.332], [-8.692, 2.509, -1.332], [-2.173, -1.255, -1.332], [-4.346, 2.509, -1.332], [-6.519, 6.273, -1.332], [-8.692, -5.018, 1.332], [-2.173, 6.273, 1.332], [-6.519, -1.255, 1.332], [-8.692, 2.509, 1.332], [-2.173, -1.255, 1.332], [-4.346, 2.509, 1.332], [-6.519, 6.273, 1.332], [-6.519, -3.764, 2.212], [-8.692, 0.0, 2.212], [-4.346, 0.0, 2.212], [-6.519, 3.764, 2.212], [0.0, 0.0, 2.212], [-2.173, 3.764, 2.212], [-4.346, 7.528, 2.212], [-6.519, -3.764, 4.877], [-8.692, 0.0, 4.877], [-4.346, 0.0, 4.877], [-6.519, 3.764, 4.877], [0.0, 0.0, 4.877], [-2.173, 3.764, 4.877], [-4.346, 7.528, 4.877], [-8.692, -5.018, 5.757], [-2.173, 6.273, 5.757], [-6.519, -1.255, 5.757], [-8.692, 2.509, 5.757], [-2.173, -1.255, 5.757], [-4.346, 2.509, 5.757], [-6.519, 6.273, 5.757], [-8.727, -5.018, 8.384], [-2.192, 6.24, 8.374], [-6.442, -1.228, 8.446], [-8.862, 2.554, 8.358], [-2.194, -1.253, 8.443], [-4.409, 2.48, 8.392], [-6.551, 6.194, 8.827], [-6.66, -3.707, 9.303], [-6.628, 3.487, 9.3], [-2.244, 11.364, 9.451], [-4.253, 7.564, 9.343], [-8.723, -0.002, 9.321], [-2.285, 3.797, 9.425], [-4.271, 0.029, 9.48], [-7.084, -0.352, 11.625], [-6.704, 6.031, 11.631], [-1.376, 2.504, 11.636], [-9.619, 1.291, 11.644], [-4.411, -2.126, 12.046], [-9.505, 4.54, 12.054], [-1.369, -0.71, 12.052], [-4.116, 1.117, 12.061], [-3.898, 7.246, 12.046], [-6.752, 2.914, 12.047], [-7.211, -3.578, 12.054], [-9.874, -1.882, 12.148], [-3.334, -0.6, 13.838], [-5.66, 7.53, 13.897], [-5.981, 1.193, 13.9], [-2.865, 8.971, 13.896], [-6.137, -2.067, 13.892], [-6.413, -5.207, 13.904], [-8.641, 2.909, 13.908], [-0.445, 0.797, 13.912], [-9.015, -3.438, 13.935], [-2.944, 5.816, 13.93], [-8.857, -0.325, 13.978], [-3.138, 2.539, 13.958], [-5.877, 4.342, 13.97], [-4.662, 9.052, 14.943], [-5.164, -0.489, 14.945], [-7.835, 1.244, 14.953], [-4.846, 5.876, 14.954], [-2.329, 0.958, 14.954], [-4.986, 2.693, 14.953], [-5.346, -3.667, 14.954], [-1.998, 7.313, 14.97], [-10.512, 2.977, 14.959], [-8.013, -1.943, 14.979], [-2.16, 4.124, 14.969], [-8.164, -5.13, 14.968], [-7.666, 4.428, 14.962], [-6.993, -0.394, 16.229], [-3.991, 4.24, 16.229], [-9.682, 1.348, 16.242], [-4.326, -2.126, 16.23], [-1.495, -0.692, 16.233], [-4.162, 1.027, 16.238], [-6.678, 5.991, 16.24], [-1.306, 2.489, 16.24], [-3.834, 7.42, 16.24], [-7.168, -3.578, 16.252], [-6.84, 2.78, 16.251], [-9.852, -1.851, 16.268], [-9.509, 4.522, 16.253], [-2.994, 5.779, 17.5], [-3.158, 2.589, 17.5], [-3.326, -0.594, 17.489], [-5.671, 7.519, 17.493], [-5.834, 4.332, 17.502], [-5.996, 1.146, 17.495], [-6.166, -2.038, 17.497], [-6.332, -5.223, 17.501], [-8.677, 2.884, 17.502], [-8.843, -0.301, 17.508], [-9.008, -3.49, 17.501], [-0.488, 0.856, 17.501], [-2.825, 8.96, 17.499], [-1.995, 7.321, 18.578], [-2.159, 4.129, 18.566], [-2.322, 0.951, 18.566], [-4.664, 9.058, 18.555], [-4.833, 5.871, 18.558], [-4.996, 2.686, 18.561], [-5.165, -0.497, 18.563], [-5.329, -3.676, 18.569], [-7.669, 4.428, 18.572], [-7.841, 1.237, 18.561], [-8.005, -1.941, 18.569], [-8.174, -5.129, 18.569], [-10.517, 2.975, 18.561], [-3.852, 7.403, 20.565], [-4.002, 4.236, 20.562], [-4.168, 1.054, 20.562], [-4.297, -2.116, 20.564], [-6.674, 5.997, 20.564], [-6.834, 2.769, 20.555], [-7.002, -0.385, 20.559], [-7.182, -3.568, 20.568], [-9.523, 4.532, 20.564], [-9.688, 1.357, 20.562], [-9.844, -1.883, 20.563], [-1.307, 2.534, 20.563], [-1.514, -0.688, 20.562], [-1.992, 7.316, 22.54], [-2.157, 4.132, 22.564], [-2.322, 0.958, 22.552], [-4.665, 9.059, 22.564], [-4.831, 5.871, 22.56], [-4.997, 2.689, 22.557], [-5.166, -0.496, 22.56], [-5.333, -3.673, 22.554], [-7.677, 4.426, 22.547], [-7.839, 1.237, 22.551], [-8.008, -1.943, 22.555], [-8.175, -5.128, 22.562], [-10.516, 2.982, 22.557], [-2.995, 5.777, 23.622], [-3.157, 2.59, 23.629], [-3.327, -0.589, 23.631], [-5.668, 7.517, 23.628], [-5.836, 4.33, 23.622], [-6.004, 1.143, 23.626], [-6.168, -2.038, 23.624], [-6.336, -5.221, 23.625], [-8.677, 2.888, 23.621], [-8.845, -0.302, 23.622], [-9.012, -3.487, 23.634], [-0.486, 0.86, 23.626], [-2.825, 8.96, 23.62]]}}, {"contact_face": "(0001)", "contact_strains_percent": [4.0, 4.0], "area_angstrom2": 114.5, "formula": "C78Cd53Se57Si26Ti117", "electron_barrier_eV": -0.24, "hole_barrier_eV": 1.66, "interface_energy_J_per_m2": -1.02, "rough_electron_barrier_at_the_opposite_face_eV": -0.09, "depth_of_the_deepest_atom_whose_bonding_differs_from_the_bulks_angstrom": 3.6, "k_mesh": [4, 4, 1], "largest_force_eV_per_angstrom": 0.104, "relaxation_settled": true, "thickest_mixed_layer_angstrom": 0.0, "contact_atoms": 221, "contact_atoms_over_3.6_angstrom_from_the_semiconductors": 171, "structure_from_the_learned_potential": {"lattice_angstrom": [[-2.173, 11.292, 0.0], [-8.692, -7.528, 0.0], [2.043, 5.448, 50.155]], "species": ["Ti", "Ti", "Ti", "Ti", "Ti", "Ti", "Ti", "Ti", "Ti", "Ti", "Ti", "Ti", "Ti", "C", "C", "C", "C", "C", "C", "C", "C", "C", "C", "C", "C", "C", "Ti", "Ti", "Ti", "Ti", "Ti", "Ti", "Ti", "Ti", "Ti", "Ti", "Ti", "Ti", "Ti", "Se", "Se", "Se", "Se", "Se", "Se", "Se", "Se", "Cd", "Cd", "Cd", "Cd", "Cd", "Cd", "Se", "Se", "Se", "Se", "Se", "Se", "Se", "Cd", "Cd", "Cd", "Cd", "Cd", "Cd", "Cd", "Se", "Se", "Se", "Se", "Se", "Se", "Se", "Cd", "Cd", "Cd", "Cd", "Cd", "Cd", "Cd", "Se", "Se", "Se", "Se", "Se", "Se", "Se", "Cd", "Cd", "Cd", "Cd", "Cd", "Cd", "Cd", "Se", "Se", "Se", "Se", "Se", "Se", "Se", "Cd", "Cd", "Cd", "Cd", "Cd", "Cd", "Cd", "Se", "Se", "Se", "Se", "Se", "Se", "Se", "Cd", "Cd", "Cd", "Cd", "Cd", "Cd", "Cd", "Se", "Se", "Se", "Se", "Se", "Se", "Se", "Cd", "Cd", "Cd", "Cd", "Cd", "Cd", "Cd", "Cd", "Cd", "Cd", "Cd", "Cd", "Se", "Se", "Se", "Se", "Se", "Se", "Se", "Ti", "Ti", "Ti", "Ti", "Ti", "Ti", "Ti", "Ti", "Ti", "Ti", "Ti", "Ti", "Ti", "C", "C", "C", "C", "C", "C", "C", "C", "C", "C", "C", "C", "C", "Ti", "Ti", "Ti", "Ti", "Ti", "Ti", "Ti", "Ti", "Ti", "Ti", "Ti", "Ti", "Ti", "C", "C", "C", "C", "C", "C", "C", "C", "C", "C", "C", "C", "C", "Ti", "Ti", "Ti", "Ti", "Ti", "Ti", "Ti", "Ti", "Ti", "Ti", "Ti", "Ti", "Ti", "Si", "Si", "Si", "Si", "Si", "Si", "Si", "Si", "Si", "Si", "Si", "Si", "Si", "Ti", "Ti", "Ti", "Ti", "Ti", "Ti", "Ti", "Ti", "Ti", "Ti", "Ti", "Ti", "Ti", "C", "C", "C", "C", "C", "C", "C", "C", "C", "C", "C", "C", "C", "Ti", "Ti", "Ti", "Ti", "Ti", "Ti", "Ti", "Ti", "Ti", "Ti", "Ti", "Ti", "Ti", "C", "C", "C", "C", "C", "C", "C", "C", "C", "C", "C", "C", "C", "Ti", "Ti", "Ti", "Ti", "Ti", "Ti", "Ti", "Ti", "Ti", "Ti", "Ti", "Ti", "Ti", "Si", "Si", "Si", "Si", "Si", "Si", "Si", "Si", "Si", "Si", "Si", "Si", "Si", "Ti", "Ti", "Ti", "Ti", "Ti", "Ti", "Ti", "Ti", "Ti", "Ti", "Ti", "Ti", "Ti", "C", "C", "C", "C", "C", "C", "C", "C", "C", "C", "C", "C", "C"], "cartesian_positions_angstrom": [[-4.455, 5.225, -16.725], [-2.614, 7.846, -16.71], [-3.108, 2.317, -16.706], [-4.963, -0.274, -16.701], [-8.125, 0.022, -16.702], [-6.297, 2.623, -16.701], [-1.273, 4.921, -16.696], [-6.795, -2.877, -16.693], [-7.645, 5.528, -16.688], [-3.622, -3.177, -16.689], [-1.766, -0.57, -16.684], [-9.478, 2.923, -16.679], [-8.635, -5.489, -16.665], [-2.775, 5.977, -15.454], [-4.632, 3.384, -15.446], [-6.468, 0.798, -15.447], [-8.294, -1.816, -15.438], [-5.957, 6.306, -15.429], [-5.127, -2.101, -15.428], [-3.299, 0.477, -15.423], [-9.622, 1.072, -15.422], [-4.105, 8.878, -15.42], [-7.798, 3.696, -15.417], [-1.448, 3.091, -15.411], [-0.103, 0.198, -15.379], [-6.962, -4.692, -15.379], [-9.829, -0.77, -14.424], [-4.805, 1.556, -14.417], [-3.421, -1.362, -14.405], [-6.636, -1.046, -14.405], [-3.008, 4.12, -14.392], [-7.965, 1.881, -14.393], [-6.123, 4.54, -14.391], [-4.216, 7.009, -14.386], [-8.461, -3.632, -14.327], [-1.63, 1.253, -14.316], [-5.311, -3.91, -14.316], [-2.418, 9.636, -14.29], [-9.291, 4.747, -14.267], [-3.29, 2.299, -12.547], [-4.442, 5.207, -12.543], [-2.491, 7.7, -12.534], [-1.894, -0.731, -12.52], [-8.656, -5.418, -12.515], [-7.568, 5.584, -12.524], [-9.36, 2.852, -12.495], [-6.794, -2.687, -12.508], [-4.988, -0.246, -12.037], [-8.204, 0.092, -12.028], [-1.446, 4.768, -11.955], [-6.357, 2.862, -11.976], [-5.579, 7.92, -11.925], [-1.743, 1.177, -10.518], [-4.317, 0.036, -9.447], [-1.992, 3.842, -9.427], [-4.502, 7.518, -9.451], [-8.614, -0.072, -9.415], [-6.477, 3.642, -9.426], [-6.383, -3.787, -9.404], [-0.034, 0.019, -8.932], [-8.431, -4.882, -8.328], [-2.233, 6.402, -8.455], [-6.487, -1.399, -8.393], [-8.596, 2.414, -8.429], [-2.233, -1.4, -8.359], [-4.296, 2.585, -8.42], [-6.565, 6.186, -8.402], [-8.692, -5.018, -5.757], [-2.173, 6.273, -5.757], [-6.519, -1.255, -5.757], [-8.692, 2.509, -5.757], [-2.173, -1.255, -5.757], [-4.346, 2.509, -5.757], [-6.519, 6.273, -5.757], [-6.519, -3.764, -4.877], [-8.692, 0.0, -4.877], [-4.346, 0.0, -4.877], [-6.519, 3.764, -4.877], [0.0, 0.0, -4.877], [-2.173, 3.764, -4.877], [-4.346, 7.528, -4.877], [-6.519, -3.764, -2.212], [-8.692, 0.0, -2.212], [-4.346, 0.0, -2.212], [-6.519, 3.764, -2.212], [0.0, 0.0, -2.212], [-2.173, 3.764, -2.212], [-4.346, 7.528, -2.212], [-8.692, -5.018, -1.332], [-2.173, 6.273, -1.332], [-6.519, -1.255, -1.332], [-8.692, 2.509, -1.332], [-2.173, -1.255, -1.332], [-4.346, 2.509, -1.332], [-6.519, 6.273, -1.332], [-8.692, -5.018, 1.332], [-2.173, 6.273, 1.332], [-6.519, -1.255, 1.332], [-8.692, 2.509, 1.332], [-2.173, -1.255, 1.332], [-4.346, 2.509, 1.332], [-6.519, 6.273, 1.332], [-6.519, -3.764, 2.212], [-8.692, 0.0, 2.212], [-4.346, 0.0, 2.212], [-6.519, 3.764, 2.212], [0.0, 0.0, 2.212], [-2.173, 3.764, 2.212], [-4.346, 7.528, 2.212], [-6.519, -3.764, 4.877], [-8.692, 0.0, 4.877], [-4.346, 0.0, 4.877], [-6.519, 3.764, 4.877], [0.0, 0.0, 4.877], [-2.173, 3.764, 4.877], [-4.346, 7.528, 4.877], [-8.692, -5.018, 5.757], [-2.173, 6.273, 5.757], [-6.519, -1.255, 5.757], [-8.692, 2.509, 5.757], [-2.173, -1.255, 5.757], [-4.346, 2.509, 5.757], [-6.519, 6.273, 5.757], [-8.648, -5.011, 8.476], [-2.251, 6.222, 8.455], [-6.543, -1.176, 8.537], [-8.713, 2.451, 8.482], [-2.244, -1.17, 8.412], [-4.466, 2.475, 8.388], [-6.499, 6.387, 8.437], [-2.201, 11.256, 9.197], [-4.324, 7.653, 9.251], [-8.798, -0.081, 9.342], [-6.538, 3.846, 9.309], [-2.277, 3.653, 9.315], [-4.368, 0.062, 9.454], [-6.487, -3.653, 9.4], [-6.163, 5.409, 11.69], [-7.911, 2.948, 11.691], [-2.933, 5.083, 11.676], [-7.067, -5.493, 11.692], [-1.645, 2.353, 11.703], [-9.457, 0.298, 12.029], [-4.192, 7.915, 12.022], [-2.331, 10.825, 12.016], [-3.502, -0.269, 12.065], [-5.317, -3.002, 12.069], [-8.466, -2.753, 12.077], [-4.855, 2.577, 12.142], [-2.539, 8.843, 13.796], [-3.587, -2.168, 13.816], [-1.726, 0.426, 13.89], [-1.158, 5.958, 13.921], [-6.763, -1.985, 13.928], [-4.86, 0.776, 13.961], [-4.388, 6.261, 13.956], [-9.446, 3.951, 13.987], [-7.576, 6.533, 14.002], [-8.634, -4.443, 14.011], [-3.146, 3.346, 14.016], [-6.238, 3.604, 14.026], [-8.118, 1.044, 14.02], [-1.887, -1.398, 14.91], [-2.716, 7.02, 14.945], [-5.082, -1.114, 14.949], [-5.901, 7.3, 14.972], [-9.597, 2.093, 14.977], [-8.24, -0.816, 14.991], [-3.24, 1.5, 14.999], [-8.772, -6.311, 15.0], [-1.419, 4.125, 15.008], [-6.923, -3.716, 15.015], [-6.419, 1.789, 15.027], [-7.762, 4.698, 15.03], [-4.587, 4.415, 15.032], [-4.231, 8.09, 16.223], [-3.403, -0.346, 16.241], [-2.413, 10.665, 16.242], [-6.574, -0.051, 16.246], [-2.897, 5.187, 16.262], [-9.782, 0.257, 16.256], [-5.229, -2.919, 16.259], [-1.58, 2.271, 16.268], [-6.085, 5.467, 16.276], [-7.087, -5.54, 16.278], [-7.925, 2.875, 16.285], [-8.432, -2.634, 16.284], [-4.754, 2.568, 16.3], [-1.236, 5.953, 17.53], [-2.574, 8.843, 17.51], [-4.406, 6.246, 17.52], [-6.252, 3.631, 17.547], [-8.092, 1.022, 17.524], [-1.741, 0.436, 17.516], [-3.568, -2.16, 17.506], [-7.585, 6.532, 17.534], [-9.433, 3.918, 17.534], [-3.075, 3.341, 17.537], [-4.91, 0.725, 17.524], [-6.747, -1.872, 17.526], [-8.596, -4.476, 17.537], [-8.254, -0.802, 18.587], [-9.595, 2.084, 18.587], [-2.744, 7.014, 18.585], [-4.575, 4.411, 18.598], [-6.421, 1.789, 18.594], [-8.763, -6.313, 18.591], [-1.903, -1.389, 18.576], [-5.908, 7.304, 18.583], [-7.756, 4.698, 18.607], [-1.406, 4.114, 18.599], [-3.242, 1.5, 18.59], [-5.076, -1.099, 18.584], [-6.917, -3.701, 18.593], [-9.77, 0.25, 20.562], [-2.421, 10.661, 20.56], [-4.251, 8.078, 20.561], [-6.08, 5.481, 20.564], [-7.935, 2.843, 20.563], [-1.58, 2.268, 20.563], [-3.406, -0.342, 20.56], [-5.241, -2.928, 20.561], [-7.105, -5.536, 20.564], [-2.913, 5.19, 20.564], [-4.748, 2.561, 20.562], [-6.586, -0.05, 20.562], [-8.426, -2.635, 20.563], [-8.262, -0.806, 22.532], [-9.601, 2.088, 22.532], [-2.746, 7.013, 22.534], [-4.584, 4.406, 22.528], [-6.423, 1.798, 22.528], [-8.765, -6.31, 22.53], [-1.91, -1.387, 22.537], [-5.92, 7.303, 22.534], [-7.76, 4.695, 22.524], [-1.409, 4.116, 22.526], [-3.247, 1.507, 22.53], [-5.084, -1.096, 22.533], [-6.924, -3.7, 22.528], [-1.242, 5.948, 23.598], [-2.579, 8.843, 23.603], [-4.417, 6.237, 23.6], [-6.257, 3.632, 23.594], [-8.095, 1.026, 23.599], [-1.743, 0.446, 23.601], [-3.581, -2.159, 23.603], [-7.594, 6.526, 23.596], [-9.432, 3.921, 23.597], [-3.08, 3.342, 23.596], [-4.919, 0.736, 23.598], [-6.758, -1.87, 23.598], [-8.597, -4.476, 23.595], [-9.767, 0.253, 24.861], [-2.411, 10.677, 24.862], [-4.25, 8.07, 24.863], [-6.09, 5.464, 24.859], [-7.928, 2.86, 24.858], [-1.576, 2.28, 24.859], [-3.414, -0.325, 24.861], [-5.254, -2.932, 24.859], [-7.092, -5.538, 24.858], [-2.914, 5.175, 24.859], [-4.752, 2.57, 24.857], [-6.591, -0.036, 24.858], [-8.43, -2.643, 24.858], [-8.263, -0.809, 26.122], [-9.6, 2.087, 26.126], [-2.747, 7.008, 26.127], [-4.586, 4.403, 26.124], [-6.424, 1.798, 26.122], [-8.764, -6.309, 26.125], [-1.91, -1.387, 26.127], [-5.923, 7.298, 26.125], [-7.761, 4.693, 26.124], [-1.409, 4.113, 26.123], [-3.248, 1.508, 26.123], [-5.087, -1.098, 26.121], [-6.926, -3.704, 26.122], [-1.242, 5.946, 27.188], [-2.58, 8.843, 27.193], [-4.42, 6.237, 27.192], [-6.258, 3.63, 27.188], [-8.095, 1.024, 27.188], [-1.746, 0.448, 27.191], [-3.586, -2.158, 27.188], [-7.596, 6.528, 27.189], [-9.433, 3.921, 27.191], [-3.082, 3.341, 27.188], [-4.922, 0.736, 27.186], [-6.759, -1.869, 27.185], [-8.598, -4.474, 27.189], [-9.762, 0.24, 29.16], [-2.417, 10.676, 29.159], [-4.266, 8.073, 29.159], [-6.098, 5.456, 29.159], [-7.928, 2.846, 29.16], [-1.58, 2.279, 29.159], [-3.432, -0.328, 29.161], [-5.263, -2.928, 29.162], [-7.096, -5.539, 29.16], [-2.911, 5.166, 29.159], [-4.757, 2.558, 29.161], [-6.59, -0.047, 29.162], [-8.426, -2.642, 29.161], [-1.239, 5.94, 31.132], [-2.58, 8.839, 31.122], [-4.417, 6.238, 31.122], [-6.258, 3.63, 31.129], [-8.091, 1.02, 31.132], [-1.746, 0.448, 31.126], [-3.584, -2.156, 31.134], [-7.59, 6.528, 31.129], [-9.427, 3.918, 31.126], [-3.077, 3.341, 31.13], [-4.923, 0.736, 31.138], [-6.756, -1.868, 31.141], [-8.598, -4.475, 31.13], [-8.256, -0.816, 32.206], [-9.598, 2.077, 32.189], [-2.744, 7.006, 32.189], [-4.584, 4.4, 32.19], [-6.422, 1.789, 32.204], [-8.762, -6.312, 32.19], [-1.915, -1.384, 32.191], [-5.925, 7.302, 32.194], [-7.759, 4.69, 32.193], [-1.404, 4.108, 32.2], [-3.25, 1.506, 32.201], [-5.089, -1.095, 32.213], [-6.922, -3.703, 32.201]]}, "structure_relaxed_in_r2scan": {"lattice_angstrom": [[-2.173, 11.292, 0.0], [-8.692, -7.528, 0.0], [2.038, 5.45, 50.216]], "species": ["Ti", "Ti", "Ti", "Ti", "Ti", "Ti", "Ti", "Ti", "Ti", "Ti", "Ti", "Ti", "Ti", "C", "C", "C", "C", "C", "C", "C", "C", "C", "C", "C", "C", "C", "Ti", "Ti", "Ti", "Ti", "Ti", "Ti", "Ti", "Ti", "Ti", "Ti", "Ti", "Ti", "Ti", "Se", "Se", "Se", "Se", "Se", "Se", "Se", "Se", "Cd", "Cd", "Cd", "Cd", "Cd", "Cd", "Se", "Se", "Se", "Se", "Se", "Se", "Se", "Cd", "Cd", "Cd", "Cd", "Cd", "Cd", "Cd", "Se", "Se", "Se", "Se", "Se", "Se", "Se", "Cd", "Cd", "Cd", "Cd", "Cd", "Cd", "Cd", "Se", "Se", "Se", "Se", "Se", "Se", "Se", "Cd", "Cd", "Cd", "Cd", "Cd", "Cd", "Cd", "Se", "Se", "Se", "Se", "Se", "Se", "Se", "Cd", "Cd", "Cd", "Cd", "Cd", "Cd", "Cd", "Se", "Se", "Se", "Se", "Se", "Se", "Se", "Cd", "Cd", "Cd", "Cd", "Cd", "Cd", "Cd", "Se", "Se", "Se", "Se", "Se", "Se", "Se", "Cd", "Cd", "Cd", "Cd", "Cd", "Cd", "Cd", "Cd", "Cd", "Cd", "Cd", "Cd", "Se", "Se", "Se", "Se", "Se", "Se", "Se", "Ti", "Ti", "Ti", "Ti", "Ti", "Ti", "Ti", "Ti", "Ti", "Ti", "Ti", "Ti", "Ti", "C", "C", "C", "C", "C", "C", "C", "C", "C", "C", "C", "C", "C", "Ti", "Ti", "Ti", "Ti", "Ti", "Ti", "Ti", "Ti", "Ti", "Ti", "Ti", "Ti", "Ti", "C", "C", "C", "C", "C", "C", "C", "C", "C", "C", "C", "C", "C", "Ti", "Ti", "Ti", "Ti", "Ti", "Ti", "Ti", "Ti", "Ti", "Ti", "Ti", "Ti", "Ti", "Si", "Si", "Si", "Si", "Si", "Si", "Si", "Si", "Si", "Si", "Si", "Si", "Si", "Ti", "Ti", "Ti", "Ti", "Ti", "Ti", "Ti", "Ti", "Ti", "Ti", "Ti", "Ti", "Ti", "C", "C", "C", "C", "C", "C", "C", "C", "C", "C", "C", "C", "C", "Ti", "Ti", "Ti", "Ti", "Ti", "Ti", "Ti", "Ti", "Ti", "Ti", "Ti", "Ti", "Ti", "C", "C", "C", "C", "C", "C", "C", "C", "C", "C", "C", "C", "C", "Ti", "Ti", "Ti", "Ti", "Ti", "Ti", "Ti", "Ti", "Ti", "Ti", "Ti", "Ti", "Ti", "Si", "Si", "Si", "Si", "Si", "Si", "Si", "Si", "Si", "Si", "Si", "Si", "Si", "Ti", "Ti", "Ti", "Ti", "Ti", "Ti", "Ti", "Ti", "Ti", "Ti", "Ti", "Ti", "Ti", "C", "C", "C", "C", "C", "C", "C", "C", "C", "C", "C", "C", "C"], "cartesian_positions_angstrom": [[-4.454, 5.22, -16.737], [-2.613, 7.844, -16.727], [-3.102, 2.313, -16.714], [-4.95, -0.282, -16.71], [-8.129, 0.022, -16.711], [-6.293, 2.633, -16.71], [-1.274, 4.913, -16.709], [-6.792, -2.882, -16.699], [-7.642, 5.526, -16.696], [-3.612, -3.181, -16.707], [-1.76, -0.567, -16.694], [-9.475, 2.927, -16.684], [-8.632, -5.494, -16.67], [-2.767, 5.987, -15.454], [-4.618, 3.378, -15.447], [-6.459, 0.799, -15.443], [-8.284, -1.814, -15.437], [-5.95, 6.297, -15.438], [-5.132, -2.096, -15.424], [-3.296, 0.475, -15.423], [-9.616, 1.069, -15.431], [-4.116, 8.889, -15.43], [-7.797, 3.687, -15.425], [-1.446, 3.088, -15.415], [-0.103, 0.199, -15.397], [-6.96, -4.691, -15.402], [-9.819, -0.764, -14.421], [-4.811, 1.55, -14.411], [-3.414, -1.368, -14.402], [-6.636, -1.045, -14.395], [-3.008, 4.115, -14.397], [-7.955, 1.875, -14.388], [-6.122, 4.548, -14.39], [-4.206, 7.01, -14.393], [-8.454, -3.639, -14.346], [-1.616, 1.253, -14.32], [-5.314, -3.915, -14.337], [-2.41, 9.632, -14.312], [-9.281, 4.744, -14.292], [-3.309, 2.298, -12.554], [-4.432, 5.209, -12.56], [-2.483, 7.684, -12.551], [-1.9, -0.759, -12.53], [-8.637, -5.402, -12.538], [-7.543, 5.589, -12.542], [-9.352, 2.852, -12.51], [-6.778, -2.66, -12.508], [-4.985, -0.225, -12.041], [-8.18, 0.097, -12.034], [-1.411, 4.772, -11.976], [-6.366, 2.841, -11.995], [-5.607, 7.907, -11.945], [-1.672, 1.17, -10.63], [-4.31, 0.021, -9.412], [-2.014, 3.812, -9.393], [-4.469, 7.496, -9.426], [-8.622, -0.065, -9.384], [-6.467, 3.649, -9.406], [-6.384, -3.783, -9.387], [-0.044, 0.028, -8.926], [-8.452, -4.877, -8.345], [-2.216, 6.374, -8.46], [-6.478, -1.38, -8.404], [-8.61, 2.433, -8.453], [-2.228, -1.406, -8.379], [-4.29, 2.559, -8.426], [-6.552, 6.185, -8.412], [-8.692, -5.018, -5.757], [-2.173, 6.273, -5.757], [-6.519, -1.255, -5.757], [-8.692, 2.509, -5.757], [-2.173, -1.255, -5.757], [-4.346, 2.509, -5.757], [-6.519, 6.273, -5.757], [-6.519, -3.764, -4.877], [-8.692, 0.0, -4.877], [-4.346, 0.0, -4.877], [-6.519, 3.764, -4.877], [0.0, 0.0, -4.877], [-2.173, 3.764, -4.877], [-4.346, 7.528, -4.877], [-6.519, -3.764, -2.212], [-8.692, 0.0, -2.212], [-4.346, 0.0, -2.212], [-6.519, 3.764, -2.212], [0.0, 0.0, -2.212], [-2.173, 3.764, -2.212], [-4.346, 7.528, -2.212], [-8.692, -5.018, -1.332], [-2.173, 6.273, -1.332], [-6.519, -1.255, -1.332], [-8.692, 2.509, -1.332], [-2.173, -1.255, -1.332], [-4.346, 2.509, -1.332], [-6.519, 6.273, -1.332], [-8.692, -5.018, 1.332], [-2.173, 6.273, 1.332], [-6.519, -1.255, 1.332], [-8.692, 2.509, 1.332], [-2.173, -1.255, 1.332], [-4.346, 2.509, 1.332], [-6.519, 6.273, 1.332], [-6.519, -3.764, 2.212], [-8.692, 0.0, 2.212], [-4.346, 0.0, 2.212], [-6.519, 3.764, 2.212], [0.0, 0.0, 2.212], [-2.173, 3.764, 2.212], [-4.346, 7.528, 2.212], [-6.519, -3.764, 4.877], [-8.692, 0.0, 4.877], [-4.346, 0.0, 4.877], [-6.519, 3.764, 4.877], [0.0, 0.0, 4.877], [-2.173, 3.764, 4.877], [-4.346, 7.528, 4.877], [-8.692, -5.018, 5.757], [-2.173, 6.273, 5.757], [-6.519, -1.255, 5.757], [-8.692, 2.509, 5.757], [-2.173, -1.255, 5.757], [-4.346, 2.509, 5.757], [-6.519, 6.273, 5.757], [-8.633, -5.006, 8.408], [-2.243, 6.235, 8.423], [-6.545, -1.17, 8.517], [-8.73, 2.453, 8.42], [-2.225, -1.16, 8.408], [-4.495, 2.476, 8.357], [-6.478, 6.44, 8.375], [-2.185, 11.283, 9.207], [-4.311, 7.662, 9.271], [-8.799, -0.054, 9.32], [-6.575, 3.889, 9.3], [-2.267, 3.646, 9.273], [-4.363, 0.065, 9.437], [-6.483, -3.661, 9.374], [-6.148, 5.383, 11.67], [-7.9, 2.971, 11.669], [-2.884, 5.094, 11.634], [-7.042, -5.514, 11.634], [-1.706, 2.323, 11.654], [-9.404, 0.303, 12.009], [-4.178, 7.904, 12.018], [-2.304, 10.861, 12.003], [-3.52, -0.269, 12.048], [-5.331, -3.034, 12.06], [-8.505, -2.787, 12.092], [-4.886, 2.579, 12.156], [-2.556, 8.827, 13.836], [-3.599, -2.171, 13.841], [-1.728, 0.422, 13.893], [-1.158, 5.946, 13.932], [-6.769, -1.986, 13.921], [-4.866, 0.764, 13.954], [-4.385, 6.25, 13.938], [-9.44, 3.95, 13.981], [-7.573, 6.518, 13.991], [-8.648, -4.455, 14.006], [-3.14, 3.347, 14.0], [-6.246, 3.601, 14.019], [-8.106, 1.053, 14.0], [-1.894, -1.393, 14.917], [-2.732, 7.012, 14.947], [-5.083, -1.118, 14.95], [-5.906, 7.287, 14.965], [-9.588, 2.085, 14.963], [-8.256, -0.806, 14.98], [-3.26, 1.498, 14.983], [-8.774, -6.32, 14.984], [-1.414, 4.112, 15.001], [-6.926, -3.712, 14.996], [-6.422, 1.796, 15.016], [-7.763, 4.697, 15.006], [-4.584, 4.398, 15.012], [-4.235, 8.083, 16.218], [-3.405, -0.355, 16.231], [-2.425, 10.662, 16.238], [-6.576, -0.063, 16.236], [-2.903, 5.183, 16.267], [-9.78, 0.254, 16.253], [-5.236, -2.923, 16.251], [-1.582, 2.256, 16.274], [-6.08, 5.468, 16.283], [-7.092, -5.538, 16.29], [-7.93, 2.865, 16.29], [-8.422, -2.636, 16.282], [-4.754, 2.557, 16.298], [-1.239, 5.949, 17.514], [-2.575, 8.841, 17.493], [-4.411, 6.24, 17.516], [-6.253, 3.63, 17.536], [-8.092, 1.022, 17.52], [-1.746, 0.435, 17.504], [-3.572, -2.164, 17.492], [-7.588, 6.529, 17.526], [-9.435, 3.914, 17.523], [-3.076, 3.339, 17.534], [-4.913, 0.723, 17.519], [-6.751, -1.872, 17.513], [-8.596, -4.481, 17.528], [-8.26, -0.804, 18.576], [-9.608, 2.082, 18.581], [-2.745, 7.016, 18.568], [-4.575, 4.402, 18.602], [-6.424, 1.785, 18.593], [-8.763, -6.319, 18.581], [-1.906, -1.394, 18.56], [-5.91, 7.307, 18.574], [-7.756, 4.692, 18.598], [-1.403, 4.109, 18.587], [-3.242, 1.488, 18.586], [-5.076, -1.099, 18.568], [-6.915, -3.7, 18.593], [-9.783, 0.246, 20.563], [-2.432, 10.67, 20.565], [-4.252, 8.087, 20.563], [-6.095, 5.479, 20.566], [-7.945, 2.851, 20.569], [-1.578, 2.256, 20.567], [-3.406, -0.353, 20.562], [-5.245, -2.916, 20.563], [-7.105, -5.551, 20.567], [-2.896, 5.204, 20.564], [-4.752, 2.553, 20.566], [-6.587, -0.06, 20.563], [-8.432, -2.619, 20.564], [-8.262, -0.809, 22.548], [-9.601, 2.084, 22.546], [-2.744, 7.01, 22.55], [-4.579, 4.403, 22.534], [-6.422, 1.792, 22.539], [-8.762, -6.314, 22.546], [-1.907, -1.391, 22.553], [-5.917, 7.298, 22.544], [-7.76, 4.691, 22.539], [-1.405, 4.112, 22.54], [-3.244, 1.5, 22.541], [-5.081, -1.102, 22.549], [-6.923, -3.706, 22.537], [-1.242, 5.944, 23.614], [-2.578, 8.842, 23.619], [-4.418, 6.234, 23.612], [-6.255, 3.629, 23.604], [-8.096, 1.024, 23.612], [-1.743, 0.444, 23.616], [-3.581, -2.162, 23.618], [-7.594, 6.526, 23.608], [-9.432, 3.917, 23.613], [-3.08, 3.339, 23.606], [-4.919, 0.733, 23.61], [-6.758, -1.874, 23.611], [-8.596, -4.478, 23.609], [-9.768, 0.251, 24.88], [-2.412, 10.675, 24.882], [-4.252, 8.067, 24.879], [-6.091, 5.462, 24.872], [-7.929, 2.859, 24.874], [-1.577, 2.278, 24.877], [-3.415, -0.326, 24.877], [-5.256, -2.935, 24.875], [-7.094, -5.54, 24.876], [-2.914, 5.171, 24.875], [-4.753, 2.57, 24.871], [-6.592, -0.036, 24.874], [-8.431, -2.646, 24.875], [-8.264, -0.81, 26.138], [-9.6, 2.086, 26.145], [-2.748, 7.006, 26.143], [-4.588, 4.402, 26.137], [-6.426, 1.797, 26.135], [-8.766, -6.31, 26.146], [-1.913, -1.389, 26.144], [-5.924, 7.297, 26.14], [-7.763, 4.691, 26.141], [-1.411, 4.111, 26.141], [-3.25, 1.506, 26.137], [-5.088, -1.1, 26.134], [-6.928, -3.706, 26.139], [-1.244, 5.943, 27.209], [-2.583, 8.838, 27.212], [-4.423, 6.233, 27.206], [-6.26, 3.629, 27.205], [-8.095, 1.022, 27.208], [-1.751, 0.444, 27.213], [-3.587, -2.159, 27.207], [-7.597, 6.527, 27.207], [-9.435, 3.918, 27.216], [-3.088, 3.338, 27.207], [-4.925, 0.735, 27.2], [-6.76, -1.87, 27.201], [-8.602, -4.476, 27.212], [-9.751, 0.239, 29.193], [-2.415, 10.667, 29.194], [-4.253, 8.065, 29.194], [-6.091, 5.464, 29.194], [-7.904, 2.85, 29.194], [-1.591, 2.279, 29.192], [-3.439, -0.319, 29.196], [-5.256, -2.917, 29.195], [-7.082, -5.526, 29.195], [-2.91, 5.171, 29.192], [-4.75, 2.55, 29.193], [-6.572, -0.049, 29.194], [-8.404, -2.63, 29.194], [-1.241, 5.94, 31.174], [-2.58, 8.834, 31.17], [-4.421, 6.234, 31.174], [-6.26, 3.628, 31.179], [-8.091, 1.016, 31.182], [-1.754, 0.444, 31.174], [-3.592, -2.157, 31.184], [-7.598, 6.536, 31.177], [-9.431, 3.918, 31.167], [-3.088, 3.336, 31.176], [-4.93, 0.731, 31.193], [-6.759, -1.869, 31.194], [-8.604, -4.474, 31.172], [-8.263, -0.815, 32.26], [-9.599, 2.079, 32.242], [-2.747, 7.005, 32.244], [-4.587, 4.403, 32.247], [-6.428, 1.792, 32.257], [-8.765, -6.311, 32.238], [-1.917, -1.387, 32.241], [-5.927, 7.301, 32.246], [-7.761, 4.689, 32.24], [-1.41, 4.11, 32.245], [-3.251, 1.507, 32.254], [-5.091, -1.095, 32.27], [-6.925, -3.704, 32.256]]}}], "notes_on_the_results": {"notes": ["in cell 1 the two interfaces together are rich in the semiconductor's anions, as the search could choose among a face's endings and add atoms; a real contact with fewer to draw on could have another barrier", "at electron barriers under 0.16 eV the Fermi level is inside r²SCAN's own conduction band, whose electrons may hold the barrier up", "a negative interface energy may mean that the two crystals gain by reacting, or may come from where a free chemical potential was put in its range. The barrier is that of the arrangements found, and another search could give a different one", "the search could add or remove atoms at the chemical potentials given, as if from a reservoir, and the interface energy includes what that gained; had the two crystals been their only source, with pure elements left over, the same cells would give 0.91 J/m², or less if those elements reacted in turn", "the calculated gap is 0.2 to 0.4 eV narrower than the measured one"]}, "run_times": ["structure search with the learned potential PET-MAD, 3 runs (216 to 331 atoms): 827 to 1,419 s each on 16 vCPUs (Intel Xeon).", "r²SCAN relaxation in our DFT code, 2 runs (253 to 331 atoms): 514 to 538 s each on 60 vCPUs (AMD EPYC, Intel Xeon).", "r²SCAN single point in our DFT code (253 atoms): 1,576 s on 60 vCPUs (AMD EPYC).", "r²SCAN single point in our DFT code (331 atoms): 1,306 s on 60 vCPUs (Intel Xeon)."]}